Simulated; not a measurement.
{"formula": "C16H14CaN2O4", "space_group": "C2/c", "property": "band gap", "method": {"name": "HSE06, without phonons or spin–orbit coupling, but for the values that name the coupling", "program": "dft", "known_error": "In our tests on 150 semiconductors to which it gave 1 to 4 eV, HSE06 missed the measured gap by 0.3 eV on average, and was up to about 1 eV too narrow in ionic ones."}, "notes": ["Coordinates of k are in the reciprocal axes of the conventional cell."], "structure": {"cell": {"a": 10.418, "b": 20.745, "c": 6.738, "beta": 104.48}, "sites": [["Ca", "4e", 0, 0.0517, 0.25], ["C", "8f", 0.0328, 0.2101, 0.3576], ["C", "8f", 0.0353, 0.3286, 0.3497], ["C", "8f", 0.07, 0.2695, 0.4586], ["C", "8f", 0.121, 0.1529, 0.6515], ["C", "8f", 0.1412, 0.2677, 0.6658], ["C", "8f", 0.1488, 0.4587, 0.9953], ["C", "8f", 0.1674, 0.209, 0.7621], ["C", "8f", 0.2286, 0.0509, 0.0821], ["O", "8f", 0.1236, 0.0208, 0.9905], ["O", "8f", 0.2316, 0.0869, 0.2319], ["N", "8f", 0.0569, 0.1529, 0.4557], ["H", "8f", 0.0667, 0.3731, 0.432], ["H", "8f", 0.0647, 0.4326, 0.9016], ["H", "8f", 0.1269, 0.4899, 0.4968], ["H", "8f", 0.1353, 0.106, 0.7254], ["H", "8f", 0.1744, 0.313, 0.7427], ["H", "8f", 0.1671, 0.4423, 0.1541], ["H", "8f", 0.2212, 0.2046, 0.9212]], "relaxed_in": "r²SCAN+rVV10", "starting_structure": "a measured one from the Crystallography Open Database"}, "values": {"band_gap_eV": 3.62, "gap_type": "direct", "valence_top_at": "Γ", "conduction_bottom_at": "Γ", "least_direct_gap_eV": 3.62, "band_gap_with_spin_orbit_eV": 3.62}, "ground_state": {"method": "r²SCAN+rVV10", "program": "dft", "energy_above_hull_meV_per_atom": 146, "band_gap_eV": 2.96, "magnetic_order": "none"}, "notes_on_the_results": {"notes": ["The conduction bands are as low at the zone-boundary point k = (0, 1, 0), to within 0.01 eV.", "Spin–orbit coupling doesn't change the gap in r²SCAN on this structure, and so is taken not to change HSE06's."]}, "run_times": {"this_property": ["HSE06 single point with band energies (74 atoms, 20 k-points, bands at 3 k-points): 36 s on 32 vCPUs (AMD EPYC).", "r²SCAN single point, 2 runs (74 atoms): 13 s (20 k-points) and 21 s (60 k-points) on 16 vCPUs (AMD EPYC).", "r²SCAN single point with band energies, 2 runs (74 atoms, 20 k-points): 14 s (bands at 5 k-points) and 30 s (bands at 62 k-points) on 16 vCPUs (AMD EPYC).", "r²SCAN+SOC single point with band energies (74 atoms, 20 k-points, with a search for the band edges over many further k-points): 54 s on 16 vCPUs (Intel Xeon).", "Together these used 54 vCPU-minutes.", "Of these, the runs added for a study of the band edges with spin–orbit coupling (methods run: r²SCAN, r²SCAN+SOC) used 35 vCPU-minutes.", "A calculation may also rest on runs that weren't added for it."]}}